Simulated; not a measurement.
{"formula": "Ti4Nb2In3N3", "space_group": "C2/c", "property": "orbital make-up of the electronic states", "method": {"name": "r²SCAN, with Löwdin's projections of the states", "program": "our DFT code", "known_error": "In our tests on 61 crystals, our DFT code and VASP agreed within 0.05 eV on a centre and 1 point on a share nine times in ten, but another choice of orbitals often changes a share by 10 to 60% of itself, and typically moves a centre by 0.1 eV, or by 0.3 for an early metal's d and 0.7 for a metal's p."}, "notes": ["Our DFT code projects the states on free atoms' orbitals, made orthogonal by Löwdin's method, and our own script averages over energy, so counts and shares are approximate.", "A shell's centre is the mean energy of the middle 80% of its filled states, over all its element's atoms, and its marks are the means around their 10% and 90% points. Its count includes its share of the bonds, so a formally empty shell has one too.", "What a shell has below the lowest energy that is counted, as in the 2s bands of N, O and F, is left out, so its count can be short.", "Energies are from the Fermi level, and states are counted down to −12 eV, or −17 for In 5s. A shell may have gaps between its marks, so its centre is a mean and needn't be a level. Weight in a distant band can pull a mark far out, and the centre too.", "Densities of states are of both spins, and are converged to about 5%, except beside narrow peaks and in dips. Those at the Fermi level are averaged over about 0.1 eV, so beside a steep edge they take in its tail.", "The rest of the states lies in shells that aren't named, such as most elements' outer s, or in no orbital, as between the atoms. Most metals' empty p shells aren't projected on, so their neighbours' counts and shares take in part of that weight.", "These states are calculated without spin–orbit coupling, which would split In 5p."], "values": {"filled_shells": {"Ti 3d": {"electrons_per_atom": 2.7, "centre_eV": -2.59, "lower_mark_eV": -6.2, "upper_mark_eV": -0.4}, "Nb 4d": {"electrons_per_atom": 4.0, "centre_eV": -2.97, "lower_mark_eV": -6.6, "upper_mark_eV": -0.5}, "In 5s": {"electrons_per_atom": 1.1, "centre_eV": -6.11, "lower_mark_eV": -9.3, "upper_mark_eV": -2.6}, "In 5p": {"electrons_per_atom": 2.2, "centre_eV": -3.42, "lower_mark_eV": -7.6, "upper_mark_eV": -1.4}, "N 2p": {"electrons_per_atom": 4.1, "centre_eV": -5.98, "lower_mark_eV": -7.1, "upper_mark_eV": -4.8}}, "states_at_the_fermi_level_per_eV_per_atom": 0.5, "mean_states_per_eV_per_atom_in_ranges_from_the_fermi_level": {"−1.5 to 0 eV": 0.38, "−0.3 to 0 eV": 0.43, "0 to 0.3 eV": 0.56, "0 to 1.5 eV": 0.72}, "shares_at_the_fermi_level_percent": {"Ti 3d": 57, "Nb 4d": 29, "In 5p": 7, "N 2p": 3, "In 5s": 1, "the rest": 4}, "states_at_the_fermi_level_per_eV_per_atom_of_its_element": {"Ti 3d": 0.85, "Nb 4d": 0.86, "In 5s": 0.013, "In 5p": 0.14, "N 2p": 0.067}}, "structure": {"cell": {"a": 9.262, "b": 5.361, "c": 14.523, "beta": 102.22}, "sites": [["Ti", "8f", 0.1097, 0.0862, 0.0801], ["Ti", "8f", 0.2248, 0.0813, 0.4199], ["Nb", "8f", 0.054, 0.4187, 0.9181], ["In", "4e", 0, 0.9183, 0.25], ["In", "8f", 0.1683, 0.4146, 0.2513], ["N", "4c", 0.25, 0.25, 0], ["N", "8f", 0.088, 0.2367, 0.5]], "relaxed_in": "r²SCAN", "starting_structure": "a calculated one from the Open Quantum Materials Database"}, "ground_state": {"method": "r²SCAN", "program": "our DFT code", "energy_above_hull_meV_per_atom": 58, "magnetic_order": "none"}, "notes_on_the_results": {"notes": ["Within 1.5 eV of the Fermi level the density of states, per eV and atom and averaged over about 0.1 eV, is highest (0.98) at +1.00 eV. Within 1.5 eV of the Fermi level it is lowest (0.25) at −1.20 eV."]}, "run_times": {"this_property": ["Our DFT code, r²SCAN single point with density of states (24 atoms, 192 k-points, 980-point k-mesh for the density of states): 2.0 min on 16 vCPUs (AMD EPYC)."]}}